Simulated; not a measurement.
{"formula": "Th2H2SeS2", "space_group": "R-3m", "property": "refractive index and optical absorption", "method": {"name": "r²SCAN+rVV10 by independent particles, moved to HSE06's gap, without excitons, local fields, phonons or spin–orbit coupling", "program": "dft", "known_error": "In our tests on 54 crystals with direct gaps over 1.2 eV, it missed the refractive index measured below the gap by 3% on average, while Abbe numbers were about a quarter too high, and absorption near the edge was often only half the measured."}, "notes": ["Local fields would lower the index and the absorption most for light polarised perpendicular to its layers. In our tests on four layered semiconductors, that index less the one within the layers was 0.2 to 0.6 too high, so a large birefringence may be half the real one, and a small one many times too small or of the wrong sign.", "The onsets share the error of HSE06's gap. In our tests on 150 semiconductors to which it gave 1 to 4 eV, HSE06 missed the measured gap by 0.3 eV on average, and was up to about 1 eV too narrow in ionic ones.", "The remaining notes are on the crystal's structure and ground state.", "The gap in r²SCAN+rVV10 is typically 20 to 30% too narrow, by our tests."], "values": {"refractive_index_at_long_wavelengths": 2.6, "electronic_permittivity": 6.78, "refractive_index_at_589_nm": 2.76, "refractive_index_at_589_nm_by_polarisation": {"across c": 2.8, "along c": 2.69}, "birefringence_at_long_wavelengths": 0.11, "birefringence_at_589_nm": 0.113, "abbe_number": 14, "onset_of_direct_absorption_at_1_per_μm_eV": 3.6, "onset_above_band_gap_eV": 0.08, "onset_of_direct_absorption_at_10_per_μm_eV": 3.92, "direct_absorption_at_589_nm_per_μm": 0, "efficiency_of_an_ideal_solar_cell_0.5_μm_thick_by_direct_absorption_percent": 0.9}, "structure": {"cell": {"a": 4.023, "c": 30.713}, "sites": [["Th", "6c", 0, 0, 0.2644], ["H", "6c", 0, 0, 0.3956], ["Se", "3a", 0, 0, 0], ["S", "6c", 0, 0, 0.1182]], "relaxed_in": "r²SCAN+rVV10", "starting_structure": "a calculated one from the Alexandria database"}, "ground_state": {"method": "r²SCAN+rVV10", "program": "dft", "energy_above_hull_meV_per_atom": 43, "magnetic_order": "none"}, "notes_on_the_results": {"notes": ["Every transition is moved up by 0.56 eV, which makes the least direct gap 3.57 eV, as in HSE06. The band gap in HSE06 is 3.51 eV, and without phonons nothing is absorbed between the two.", "The transition across r²SCAN+rVV10's least direct gap, at Γ, is allowed: its Kane energy 2|p|²/m is 1.55 eV, as a mean over polarisations (0.00 across c and 4.6 along c).", "Some polarisation reaches 1 per μm at 3.57 eV, and at 3.75 eV all of them do, a spread of 0.18 eV. By axis, it is first reached at 3.75 eV across c and 3.57 eV along c.", "Up to 11 eV, the mean ε₂, smoothed by 0.1 eV, has peaks of 14 at 4.9 eV and 8.6 at 8.3 eV."]}, "run_times": {"this_property": ["HSE06 single point with band energies (7 atoms, 100 k-points, bands at 5 k-points): 15 s on 16 vCPUs (Intel Xeon).", "r²SCAN+rVV10 single point with independent-particle optics (7 atoms, 121 k-points, 80 bands, k·p interpolation between the k-points): 29 s on 4 vCPUs (Intel Xeon).", "r²SCAN+rVV10 single point with independent-particle optics (7 atoms, 121 k-points, 1 k-point for the optics, 38 empty bands): 16 s on 4 vCPUs (Intel Xeon).", "Together these used 7.0 vCPU-minutes."]}}